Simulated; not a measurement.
{"formula": "C16H22O10Pb2", "space_group": "P-1", "property": "refractive index and optical absorption", "method": {"name": "r²SCAN+rVV10 by independent particles, moved to HSE06's gap, without excitons, local fields, phonons or spin–orbit coupling", "program": "dft", "known_error": "In our tests on 54 crystals with direct gaps over 1.2 eV, it missed the refractive index measured below the gap by 3% on average, while Abbe numbers were about a quarter too high, and absorption near the edge was often only half the measured."}, "notes": ["Local fields would lower the index and the absorption most for light polarised perpendicular to its chains. If p, d or f levels of Pb form a band edge, spin–orbit coupling mixes them, which can brighten a weak or forbidden transition, though not one that parity forbids, and can shrink the spread between polarisations.", "The onsets share the error of HSE06's gap. In our tests on 56 compounds of Tl, Pb or Bi, HSE06 without spin–orbit coupling missed the measured gap by 0.5 eV on average, and was usually too wide.", "Coordinates of k are in the reciprocal axes of the conventional cell.", "The remaining notes are on the crystal's structure and ground state.", "The gap in r²SCAN+rVV10 is typically 20 to 30% too narrow, by our tests.", "With spin–orbit coupling a gap in r²SCAN+rVV10 is usually too narrow, so it needn't be nearer the real one than the gap without."], "caution": "Some of these results are doubtful; see the notes after them.", "values": {"refractive_index_at_long_wavelengths": 1.72, "electronic_permittivity": 2.97, "refractive_index_at_589_nm": 1.76, "refractive_index_at_589_nm_by_polarisation": {"at 47° from b": 1.66, "at 27° from a": 1.8, "at 34° from c": 1.81}, "birefringence_at_long_wavelengths": 0.143, "birefringence_at_589_nm": 0.157, "abbe_number": 30, "onset_of_direct_absorption_at_1_per_μm_eV": 4.55, "onset_above_band_gap_eV": 0.02, "onset_of_direct_absorption_at_10_per_μm_eV": 4.61, "direct_absorption_at_589_nm_per_μm": 0, "efficiency_of_an_ideal_solar_cell_0.5_μm_thick_by_direct_absorption_percent": 0.0}, "structure": {"cell": {"a": 7.42, "b": 7.448, "c": 10.014, "alpha": 93.65, "beta": 100.36, "gamma": 115.95}, "sites": [["Pb", "2i", 0.2078, 0.3639, 0.0552], ["H", "2i", 0.0616, 0.9761, 0.4152], ["H", "2i", 0.0385, 0.1666, 0.3295], ["H", "2i", 0.1273, 0.6185, 0.3261], ["H", "2i", 0.1315, 0.6677, 0.5024], ["H", "2i", 0.272, 0.1492, 0.3519], ["H", "2i", 0.2509, 0.471, 0.6415], ["H", "2i", 0.2815, 0.837, 0.7267], ["H", "2i", 0.3198, 0.845, 0.4273], ["H", "2i", 0.3254, 0.985, 0.8844], ["H", "2i", 0.3646, 0.2689, 0.7561], ["H", "2i", 0.467, 0.0431, 0.1633], ["C", "2i", 0.019, 0.9215, 0.1971], ["C", "2i", 0.1053, 0.0615, 0.3321], ["C", "2i", 0.2281, 0.6839, 0.4292], ["C", "2i", 0.3127, 0.6985, 0.903], ["C", "2i", 0.36, 0.4848, 0.5787], ["C", "2i", 0.3654, 0.5868, 0.4663], ["C", "2i", 0.3691, 0.8811, 0.8335], ["C", "2i", 0.492, 0.3984, 0.6122], ["O", "2i", 0.1216, 0.9471, 0.1073], ["O", "2i", 0.1274, 0.5936, 0.9101], ["O", "2i", 0.165, 0.222, 0.8247], ["O", "2i", 0.4492, 0.6488, 0.9563], ["O", "2i", 0.4904, 0.2986, 0.7219]], "relaxed_in": "r²SCAN+rVV10", "starting_structure": "a measured one from the Crystallography Open Database"}, "ground_state": {"method": "r²SCAN+rVV10", "program": "dft", "energy_above_hull_meV_per_atom": 100, "magnetic_order": "none"}, "notes_on_the_results": {"notes": ["Every transition is moved up by 0.84 eV, which makes the least direct gap 4.55 eV, as in HSE06. That is also its band gap, to within 0.02 eV.", "The transition across r²SCAN+rVV10's least direct gap, at a point near k = (0.11, 0.4, 0.25), is weak: its Kane energy 2|p|²/m is 0.16 eV, as a mean over polarisations. The first transition at that point whose mean Kane energy is 1 eV or more lies 2.30 eV higher. But absorption is strong just above that gap, so the transition across the least direct gap doesn't describe the edge.", "Some polarisation reaches 1 per μm at 4.55 eV, and at 4.94 eV all of them do, a spread of 0.39 eV. The first polarisation lies at 33° from a and the last at 37° from b, 62° apart.", "Up to 12 eV, the mean ε₂, smoothed by 0.1 eV, has 5 peaks, of which the lowest in energy and the most prominent are 1.5 at 4.7 eV, 1.1 at 5.4 eV, 2.1 at 6.0 eV and 3.0 at 7.4 eV.", "Spin–orbit coupling, which is left out, narrows the least direct gap by 0.39 eV, and may move the onsets by as much."]}, "run_times": {"this_property": ["HSE06 single point with band energies (50 atoms, 18 k-points, bands at 8 k-points): 72 s on 16 vCPUs (Intel Xeon).", "r²SCAN+rVV10 single point with independent-particle optics (50 atoms, 48 k-points, 206 bands, k·p interpolation between the k-points): 35 s on 16 vCPUs (AMD EPYC).", "r²SCAN+rVV10 single point with independent-particle optics (50 atoms, 48 k-points, 1 k-point for the optics, 75 empty bands): 24 s on 16 vCPUs (AMD EPYC).", "Together these used 35 vCPU-minutes."]}}